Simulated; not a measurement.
{"formula": "LaCoIr", "space_group": "C2/m", "property": "magnetocrystalline anisotropy and orbital moments", "method": {"name": "r²SCAN with spin–orbit coupling, in the projected form, by second variation, summed by tetrahedra, without the spins' canting", "program": "dft", "known_error": "On 20 ferromagnetic metals in our tests, given their measured structures and orders, it had the measured easy direction for 16 and the anisotropy constant within a factor of two for 10, but another order can reverse its sign. r²SCAN has no unique form for spins that can tilt. On 60 random magnets with small cells, in the DFT code but with smearing, older PAW data and coarser k-meshes, the spin–orbit part in its multicollinear form, which we trust less, differed from the projected form's by a median of 21%, and had the other sign for 6."}, "notes": ["With so heavy an element, second variation can be a third off a self-consistent result.", "An element's sites are numbered as they come in the structure.", "The remaining notes are on the crystal's structure and ground state.", "r²SCAN puts the magnetic metals Cr, Fe and Co too low in energy beside many of their compounds, so one that has been made can seem unstable, most of all where that element is among its competing phases.", "r²SCAN can give a metal moments that are too large, or that the real one lacks, and can choose the wrong order."], "caution": "The crystal's structure or ground state is in some doubt; see the notes after the results.", "structure": {"cell": {"a": 9.134, "b": 5.057, "c": 5.637, "beta": 123.44}, "sites": [["La", "4i", 0.3783, 0, 0.6369], ["Co", "4e", 0.25, 0.25, 0], ["Ir", "2a", 0, 0, 0], ["Ir", "2c", 0, 0, 0.5]], "relaxed_in": "r²SCAN", "starting_structure": "a calculated one from the Alexandria database"}, "values": {"anisotropy_constant_MJ_per_m3": 0.97, "anisotropy_energy_meV_per_magnetic_atom": 0.33, "easy_axis": "b", "hard_axis": "[0.11 0 1]", "direction_is_clear_of_the_k_point_error": true, "orbital_moments_μB": {"spins along b": {"La": -0.001, "Co": 0.096, "Ir1": 0.072}, "spins along [302]": {"La": -0.005, "Co": 0.087, "Ir1": 0.073}}}, "ground_state": {"method": "r²SCAN", "program": "dft", "energy_above_hull_meV_per_atom": 109, "magnetic_order": "antiferromagnetic"}, "notes_on_the_results": {"notes": ["In the calculated order, spins are parallel out to 4.57 Å, and opposed in all of the Co–Co pairs at 4.93 Å and in none at 5.06 Å. The real crystal's pattern can be another.", "Spin–orbit coupling is added to the collinear state by second variation. In r²SCAN the spin moments within atomic spheres are La ±0.09, Co ±1.75, Ir1 ±0.35 μB. The magnetic atoms are taken to be those of Co.", "The easiest direction is b. Spins along [302] cost 0.328 meV per magnetic atom more, and along [0.11 0 1], the hardest, 1.814. The barrier between the first two is K = 0.97 MJ/m³, to within about 0.06 from the k-points and how they are summed.", "In meV per magnetic atom, the energy along [302] less that along b is made of +0.346 from spin–orbit coupling in second variation with smearing, −0.043 from removing the smearing and +0.024 from the dipolar fields between the atoms (without a sample's shape). Half the change in each element's spin–orbit energy is La −0.007, Co +0.068, Ir +0.154. That splits what two elements cause together equally between them, and would add up to the first part if second order were exact. Here the shares add up to +0.214, which is far from it, so they are at best a rough guide to which element causes the anisotropy.", "Orbital moments are means over a site's atoms, projected on orthogonalised (Löwdin) atomic orbitals, in second variation, and positive where parallel to the atom's spin.", "The dipolar part is summed over the spin density of the run without spin–orbit coupling. It leaves out each atom's field on itself, taking an atom to be all the points that lie nearest to it.", "In its projected form, r²SCAN sees the spin density only along the direction that is being tested, so a tilt of the spins away from that direction has no exchange field. Symmetry lets the spins cant when they lie along some of these directions. The projected form leaves out the energy of that canting, which can exceed the whole anisotropy, and reverse its sign.", "The finest k-mesh has 5,184 points. The directions' energies are summed on it by tetrahedra, which have no smearing but converge more slowly with the k-mesh. The density, the spin and orbital moments and the elements' shares have a Gaussian smearing of 0.1 eV. The PAW data and the cutoff, of 627 eV, are the defaults of the DFT code.", "The anisotropy is for 0 K, and includes the dipolar energy. We haven't tested the orbital moments against measurements. The anisotropy belongs to the distorted crystal, and can be quite different in space group Imma, with which the relaxation began.", "The remaining notes are on the crystal's structure and ground state.", "The crystal's relaxation began in space group Imma with 6 atoms in the primitive cell, and didn't keep that symmetry.", "Against the structure on which the magnetic orders were first compared, the lowest one's relaxation strains the crystal by up to 5.2% and shifts atoms by up to 0.05 Å."]}, "run_times": {"this_property": ["r²SCAN single point (12 atoms, 192 k-points, spin-polarised): 90 s on 8 vCPUs (Intel Xeon).", "NumPy and SciPy, dipolar sum over the spin density: 9 s on 8 vCPUs (Intel Xeon).", "r²SCAN single point with force-theorem magnetic anisotropy, continued from the converged state, 2 runs (12 atoms, 192 k-points, spin-polarised): 12 min (1,536-point k-mesh for the non-self-consistent bands) and 39 min (5,184-point k-mesh for the non-self-consistent bands) on 8 vCPUs (Intel Xeon).", "Together these used 7.0 vCPU-hours."]}}